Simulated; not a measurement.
{"material": "amorphous Nd₀.₆Sc₀.₄O₁.₂₉N₀.₁₄ on monolayer WSe₂", "family": "amorphous insulators on monolayer channels", "design": {"channel": "WSe2", "host": "Nd", "guest": "Sc", "share": 0.4, "nitrogen": 0.1}, "what": "one periodic stack of amorphous Nd₀.₆Sc₀.₄O₁.₂₉N₀.₁₄ and monolayer WSe₂, with two interfaces", "formula": "Nd30Sc20W12H8N8O67Se24", "method": "A stack is periodic, with one perfect trigonal prismatic sheet of 12 formula units between the two faces of a film of the insulator. The film was melted and quenched alone by the learned potential PET-MAD, with every mass set to 25 u, and four hydrogens on each face, which extra anions balance (two H₂O in an oxide). Restraints kept it within 21 Å, the anions apart, and each hydrogen on an anion near its face. That potential, with D3's dispersion, laid the sheet on the film and set the stack's height. Then r²SCAN+rVV10 relaxed its atoms for up to about eight steps at Γ, and r²SCAN at one other k-point lined up the sheet and the film's middle by the potentials at their atoms. The insulator's edges are medians over 6 cells of the glass alone, which PET-MAD quenched and r²SCAN relaxed. They are from PBE0 with 1/ε∞ of exact exchange, in one snapshot of PET-MAD's zero-point and 300 K vibrations. The sheet is cut from the 2H crystal, as r²SCAN+rVV10 relaxes that. Its edges are the free sheet's in HSE06, each moved as spin–orbit coupling moves r²SCAN's. The code is our DFT code, but for the crystal, the spin–orbit shifts and the glass's ε∞, which are VASP's.", "check_against_measurements": {"summary": "This method failed its check, against 20 barriers for holes by photoemission on MoS₂ and WS₂ of one or more layers. A change of insulator was 1.31 eV off (root mean square), where 0.5 was allowed and predicting no change gives 1.28. The values were 1.0 eV off, and the worst, one each of TiO₂ and ZnO, 2.5 eV. Three changes of channel on silica were 0.95 eV off, against 0.57. Six conduction edges by internal photoemission were from 0.4 eV too low to 1.4 eV too high. These figures are from before hydrogen was tethered to the anions in the melt. The channel's gap, which the barrier for electrons subtracts, is unchecked, as are the density, the permittivity and the bonds.", "properties": {}}, "known_limit": "Where our DFT code holds a lanthanide's 4f shell in the core, it uses pslibrary's PAW files with an added f projector. That projector was set by agreement with VASP, so a repeat in VASP isn't wholly independent.", "caveats": ["The barriers rest on the dipoles of the film's faces, which the potential and the assumed amount of hydrogen set, and the standard errors leave that out. The potential feels no long-range field, and nothing keeps a film unpolarised. So a stack's barriers are for the film's middle, between faces whose own can differ by 2 eV. An insulator that is grown on a sheet may meet it quite differently, and its screening of the sheet's gap isn't included.", "A stack has a gap if r²SCAN gives it over 0.3 eV at its one k-point. The others are averaged in, and the mean is unsound if they are the majority.", "The learned potential treated Nd as La. DFT has Nd with its 4f shell in the core, so the edges leave out any 4f levels.", "By our own rule, a cell is partly crystallised if its cations' strongest Bragg peak is over half a perfect crystal's. Glassy ones have 0.15 to 0.4 of it, and some lie between.", "The hybrid's gaps of these glasses can miss those of real films by about 2 eV either way. Silica's is 9.9 eV against a measured 8.9 (Afanas'ev and Stesmans, 2000).", "The quick quench leaves defects in some films, such as molecules of water, or silicon with under four anions."], "this_stack": {"electron_barrier_ev": 2.422, "hole_barrier_ev": 0.007, "r2scan_gap_at_one_k_point_ev": 0.534}, "mean_of_all_stacks": {"electron_barrier_ev": 2.595, "hole_barrier_ev": -0.166, "percent_with_a_gap": 86.667}, "partly_crystallised": false, "strongest_bragg_peak_of_the_cations": 0.196, "closest_pair_across_without_hydrogen": {"atoms": "Se–O", "angstrom": 2.89}, "hydrogens_on_no_anion": 0, "oxygens_with_two_or_more_hydrogens": 0, "quench_ps": 13.8, "structure_from_learned_potential": {"lattice_angstrom": [[11.424, 0.0, 0.0], [-5.712, 9.894, 0.0], [0.0, 0.0, 25.874]], "sites_fractional": [["W", 0.1678, 0.6649, 0.0582], ["Se", 0.8345, 0.3315, 0.9945], ["Se", 0.8337, 0.3307, 0.1221], ["W", 0.3338, 0.9959, 0.0577], ["Se", 0.0001, 0.6632, 0.9941], ["Se", 0.0002, 0.665, 0.1219], ["W", 0.1651, 0.1628, 0.0579], ["Se", 0.8314, 0.8298, 0.9937], ["Se", 0.835, 0.8313, 0.1236], ["W", 0.3353, 0.4972, 0.0591], ["Se", 0.9995, 0.1628, 0.9934], ["Se", 0.0005, 0.1639, 0.1231], ["W", 0.502, 0.8308, 0.0596], ["Se", 0.168, 0.4962, 0.9957], ["Se", 0.1669, 0.4969, 0.1225], ["W", 0.5018, 0.3319, 0.0585], ["Se", 0.1668, 0.9958, 0.9931], ["Se", 0.1646, 0.9949, 0.1203], ["W", 0.6672, 0.6645, 0.0596], ["Se", 0.3342, 0.3298, 0.9946], ["Se", 0.3327, 0.3282, 0.1223], ["W", 0.8344, 0.9974, 0.0588], ["Se", 0.5007, 0.6639, 0.9947], ["Se", 0.5001, 0.6634, 0.1241], ["W", 0.6686, 0.1628, 0.0578], ["Se", 0.3374, 0.8307, 0.9945], ["Se", 0.3328, 0.83, 0.1227], ["W", 0.8328, 0.498, 0.0585], ["Se", 0.5013, 0.1643, 0.9936], ["Se", 0.5022, 0.1632, 0.1204], ["W", 0.998, 0.8296, 0.0574], ["Se", 0.6673, 0.4997, 0.995], ["Se", 0.6672, 0.4968, 0.1237], ["W", 0.9999, 0.3283, 0.0584], ["Se", 0.6676, 0.9952, 0.9946], ["Se", 0.6683, 0.9984, 0.1235], ["N", 0.9419, 0.6005, 0.3812], ["O", 0.297, 0.0865, 0.7248], ["O", 0.9116, 0.563, 0.4859], ["O", 0.1729, 0.9308, 0.5155], ["Nd", 0.6826, 0.8017, 0.3723], ["Nd", 0.5496, 0.2107, 0.2457], ["O", 0.8545, 0.2906, 0.4731], ["O", 0.9132, 0.8067, 0.5732], ["Nd", 0.3911, 0.9088, 0.8433], ["O", 0.7766, 0.7702, 0.4555], ["Nd", 0.7121, 0.6259, 0.6059], ["Sc", 0.2161, 0.3236, 0.7901], ["Nd", 0.8774, 0.1456, 0.7447], ["Nd", 0.525, 0.2051, 0.7469], ["Nd", 0.2009, 0.8937, 0.2375], ["O", 0.0615, 0.1169, 0.2522], ["Sc", 0.4158, 0.2891, 0.8491], ["N", 0.4062, 0.7097, 0.8271], ["Nd", 0.4819, 0.6385, 0.7601], ["O", 0.4669, 0.7517, 0.3387], ["O", 0.9627, 0.3782, 0.7027], ["O", 0.9375, 0.8889, 0.8157], ["Sc", 0.9208, 0.9348, 0.2789], ["N", 0.9396, 0.4835, 0.8607], ["Sc", 0.0823, 0.7899, 0.3622], ["Sc", 0.2087, 0.1049, 0.362], ["O", 0.2437, 0.3419, 0.5071], ["O", 0.1572, 0.5556, 0.5768], ["O", 0.6126, 0.5134, 0.4944], ["O", 0.1598, 0.4858, 0.438], ["Nd", 0.2153, 0.5578, 0.8722], ["O", 0.2936, 0.4453, 0.7242], ["O", 0.4724, 0.9849, 0.732], ["Nd", 0.9825, 0.9519, 0.494], ["N", 0.1912, 0.8855, 0.803], ["O", 0.0217, 0.1625, 0.4599], ["Sc", 0.9144, 0.1398, 0.3961], ["Nd", 0.3985, 0.7477, 0.5822], ["O", 0.785, 0.0412, 0.6627], ["O", 0.0004, 0.8192, 0.2895], ["O", 0.3342, 0.1219, 0.2148], ["Nd", 0.0484, 0.6866, 0.5593], ["O", 0.9271, 0.0746, 0.5644], ["O", 0.3419, 0.2348, 0.3078], ["Sc", 0.5737, 0.9187, 0.6918], ["O", 0.2095, 0.1696, 0.835], ["O", 0.6102, 0.1803, 0.328], ["O", 0.4223, 0.7261, 0.678], ["N", 0.6754, 0.37, 0.4202], ["N", 0.8966, 0.3034, 0.3671], ["O", 0.6143, 0.0112, 0.8738], ["O", 0.037, 0.8951, 0.7098], ["O", 0.3152, 0.4089, 0.8712], ["O", 0.3834, 0.885, 0.5127], ["Nd", 0.7087, 0.8799, 0.8451], ["Nd", 0.7757, 0.3438, 0.6538], ["Sc", 0.3063, 0.6468, 0.3968], ["O", 0.2513, 0.9631, 0.3247], ["O", 0.6043, 0.4164, 0.2677], ["O", 0.0943, 0.1701, 0.7396], ["Sc", 0.5969, 0.6847, 0.4961], ["Sc", 0.6932, 0.2019, 0.4042], ["Nd", 0.977, 0.9722, 0.6379], ["Sc", 0.9689, 0.4592, 0.4259], ["Nd", 0.0236, 0.7402, 0.8552], ["O", 0.7087, 0.0166, 0.4135], ["O", 0.1989, 0.3467, 0.6201], ["N", 0.1306, 0.6301, 0.2405], ["Nd", 0.3608, 0.0321, 0.579], ["Nd", 0.3567, 0.6675, 0.258], ["O", 0.8874, 0.9858, 0.3464], ["O", 0.5034, 0.6096, 0.5671], ["O", 0.8522, 0.3489, 0.2544], ["O", 0.2285, 0.823, 0.62], ["O", 0.0948, 0.9247, 0.4118], ["O", 0.4764, 0.2404, 0.523], ["O", 0.5424, 0.9727, 0.6168], ["O", 0.122, 0.233, 0.3636], ["O", 0.6824, 0.919, 0.7586], ["O", 0.608, 0.3864, 0.8833], ["O", 0.3196, 0.1539, 0.4245], ["O", 0.6354, 0.8807, 0.5307], ["Sc", 0.4902, 0.3285, 0.448], ["Sc", 0.5482, 0.9223, 0.4698], ["Nd", 0.3079, 0.2656, 0.6837], ["O", 0.6839, 0.5983, 0.3637], ["O", 0.7664, 0.7647, 0.6704], ["Sc", 0.9505, 0.4484, 0.7828], ["O", 0.2592, 0.7962, 0.4014], ["Nd", 0.7812, 0.4492, 0.3255], ["Nd", 0.3811, 0.3628, 0.5646], ["O", 0.6662, 0.6764, 0.8063], ["Nd", 0.1756, 0.4983, 0.6657], ["Nd", 0.7119, 0.2371, 0.8675], ["O", 0.7131, 0.7934, 0.2698], ["O", 0.4015, 0.4266, 0.409], ["Nd", 0.4469, 0.9555, 0.3424], ["Nd", 0.7311, 0.3625, 0.5212], ["O", 0.5563, 0.3354, 0.6644], ["Sc", 0.2553, 0.2338, 0.24], ["O", 0.4276, 0.3526, 0.7786], ["Sc", 0.2077, 0.3354, 0.4314], ["O", 0.4986, 0.0502, 0.4313], ["O", 0.4859, 0.1593, 0.8345], ["Nd", 0.0557, 0.3459, 0.2985], ["Sc", 0.287, 0.9621, 0.4527], ["Nd", 0.838, 0.7252, 0.7486], ["O", 0.2219, 0.5477, 0.3309], ["O", 0.7596, 0.2754, 0.7757], ["O", 0.8755, 0.128, 0.8392], ["Nd", 0.0298, 0.3024, 0.5378], ["O", 0.1018, 0.4074, 0.801], ["O", 0.3029, 0.4286, 0.253], ["Sc", 0.7839, 0.59, 0.432], ["O", 0.238, 0.1255, 0.6099], ["O", 0.4002, 0.8958, 0.2549], ["N", 0.8374, 0.515, 0.5995], ["O", 0.9764, 0.6254, 0.7619], ["O", 0.4893, 0.7296, 0.4447], ["Nd", 0.4667, 0.4606, 0.3232], ["Sc", 0.7359, 0.0397, 0.5871], ["Nd", 0.2216, 0.8543, 0.716], ["Sc", 0.1236, 0.0179, 0.783], ["O", 0.2047, 0.7471, 0.8914], ["O", 0.7933, 0.2346, 0.5802], ["H", 0.0818, 0.5951, 0.2061], ["H", 0.0557, 0.5998, 0.2673], ["H", 0.7077, 0.7134, 0.2549], ["H", 0.8738, 0.3815, 0.2193], ["H", 0.9649, 0.1552, 0.8518], ["H", 0.9338, 0.4846, 0.9002], ["H", 0.2467, 0.3293, 0.8891], ["H", 0.6573, 0.4824, 0.8885]]}, "structure_after_r2scan": {"lattice_angstrom": [[11.424, 0.0, 0.0], [-5.712, 9.894, 0.0], [0.0, 0.0, 25.874]], "sites_fractional": [["W", 0.143, 0.6576, 0.0563], ["Se", 0.808, 0.3215, 0.9917], ["Se", 0.8098, 0.3237, 0.1205], ["W", 0.3097, 0.9895, 0.0576], ["Se", 0.9763, 0.6562, 0.991], ["Se", 0.9742, 0.6561, 0.1201], ["W", 0.1416, 0.1556, 0.0572], ["Se", 0.8067, 0.8224, 0.992], ["Se", 0.8104, 0.8237, 0.1214], ["W", 0.3096, 0.4895, 0.0572], ["Se", 0.976, 0.1553, 0.9916], ["Se", 0.9755, 0.157, 0.1217], ["W", 0.4762, 0.8241, 0.0581], ["Se", 0.1438, 0.4904, 0.9925], ["Se", 0.1416, 0.4889, 0.1208], ["W", 0.4768, 0.3233, 0.0575], ["Se", 0.1438, 0.99, 0.9921], ["Se", 0.1392, 0.9863, 0.1209], ["W", 0.6421, 0.6563, 0.0578], ["Se", 0.3097, 0.3223, 0.9929], ["Se", 0.3085, 0.3225, 0.1217], ["W", 0.8094, 0.9903, 0.0571], ["Se", 0.4758, 0.6575, 0.9929], ["Se", 0.475, 0.6559, 0.1225], ["W", 0.6424, 0.1549, 0.0568], ["Se", 0.3113, 0.8248, 0.9924], ["Se", 0.3078, 0.8222, 0.1222], ["W", 0.808, 0.4899, 0.056], ["Se", 0.4752, 0.1557, 0.9926], ["Se", 0.4782, 0.1566, 0.1217], ["W", 0.9746, 0.822, 0.0557], ["Se", 0.641, 0.4911, 0.9926], ["Se", 0.6436, 0.4899, 0.1221], ["W", 0.9758, 0.3218, 0.0562], ["Se", 0.6417, 0.988, 0.9926], ["Se", 0.6438, 0.9905, 0.1224], ["N", 0.9566, 0.6152, 0.3832], ["O", 0.2909, 0.0624, 0.7205], ["O", 0.9284, 0.5762, 0.4889], ["O", 0.1864, 0.9401, 0.5181], ["Nd", 0.6997, 0.8154, 0.377], ["Nd", 0.4998, 0.2048, 0.269], ["O", 0.8715, 0.3009, 0.4771], ["O", 0.9402, 0.8297, 0.5751], ["Nd", 0.3832, 0.8744, 0.8365], ["O", 0.7886, 0.7829, 0.46], ["Nd", 0.7355, 0.6586, 0.5965], ["Sc", 0.2146, 0.3081, 0.7869], ["Nd", 0.8853, 0.1452, 0.7405], ["Nd", 0.5172, 0.1674, 0.7424], ["Nd", 0.2218, 0.9126, 0.2444], ["O", 0.0581, 0.1628, 0.2574], ["Sc", 0.4169, 0.2604, 0.8429], ["N", 0.3543, 0.6653, 0.8111], ["Nd", 0.4791, 0.6316, 0.7537], ["O", 0.4817, 0.7393, 0.338], ["O", 0.9658, 0.3718, 0.7002], ["O", 0.9375, 0.8702, 0.8133], ["Sc", 0.9425, 0.9727, 0.2868], ["N", 0.9342, 0.4544, 0.8581], ["Sc", 0.1051, 0.7986, 0.3656], ["Sc", 0.2193, 0.1136, 0.3653], ["O", 0.2603, 0.3607, 0.5097], ["O", 0.1629, 0.5601, 0.5809], ["O", 0.6261, 0.5241, 0.4984], ["O", 0.1722, 0.4915, 0.4359], ["Nd", 0.1938, 0.5263, 0.8662], ["O", 0.3021, 0.432, 0.7249], ["O", 0.4576, 0.9456, 0.7335], ["Nd", 0.9988, 0.9617, 0.4973], ["N", 0.1897, 0.8673, 0.7996], ["O", 0.0381, 0.1718, 0.4654], ["Sc", 0.924, 0.1538, 0.4042], ["Nd", 0.402, 0.7523, 0.5828], ["O", 0.7985, 0.0377, 0.6619], ["O", 0.0491, 0.8831, 0.299], ["O", 0.3103, 0.1321, 0.2138], ["Nd", 0.0586, 0.6962, 0.5631], ["O", 0.9364, 0.0813, 0.5655], ["O", 0.3461, 0.2564, 0.3085], ["Sc", 0.5769, 0.9057, 0.6899], ["O", 0.2133, 0.1538, 0.8305], ["O", 0.6219, 0.1866, 0.3345], ["O", 0.4199, 0.7122, 0.6741], ["N", 0.6902, 0.3844, 0.4242], ["N", 0.9029, 0.3135, 0.3718], ["O", 0.6066, 0.9756, 0.8727], ["O", 0.0329, 0.8789, 0.7069], ["O", 0.3115, 0.3929, 0.8661], ["O", 0.3962, 0.8993, 0.5159], ["Nd", 0.7307, 0.8786, 0.8375], ["Nd", 0.78, 0.3521, 0.6531], ["Sc", 0.3172, 0.6522, 0.3965], ["O", 0.3076, 0.0077, 0.3263], ["O", 0.6153, 0.426, 0.2767], ["O", 0.0952, 0.1548, 0.7334], ["Sc", 0.5976, 0.6894, 0.4957], ["Sc", 0.7009, 0.2127, 0.4095], ["Nd", 0.998, 0.9919, 0.6396], ["Sc", 0.9824, 0.4723, 0.4302], ["Nd", 0.0234, 0.7205, 0.847], ["O", 0.713, 0.0251, 0.4154], ["O", 0.2119, 0.3433, 0.6205], ["N", 0.1424, 0.6653, 0.2342], ["Nd", 0.3726, 0.0417, 0.5824], ["Nd", 0.3562, 0.6776, 0.2605], ["O", 0.9009, 0.002, 0.3556], ["O", 0.5091, 0.6147, 0.5671], ["O", 0.9001, 0.3937, 0.2609], ["O", 0.2431, 0.8279, 0.6194], ["O", 0.1184, 0.9369, 0.414], ["O", 0.4921, 0.2517, 0.5258], ["O", 0.5497, 0.9726, 0.6194], ["O", 0.1311, 0.2419, 0.3679], ["O", 0.6896, 0.918, 0.7565], ["O", 0.6003, 0.3444, 0.8881], ["O", 0.3257, 0.1766, 0.4285], ["O", 0.6408, 0.882, 0.5326], ["Sc", 0.5054, 0.3447, 0.4519], ["Sc", 0.5573, 0.9321, 0.4732], ["Nd", 0.3192, 0.2549, 0.684], ["O", 0.6987, 0.6148, 0.3669], ["O", 0.7495, 0.7546, 0.6703], ["Sc", 0.9399, 0.4308, 0.7788], ["O", 0.2812, 0.8103, 0.4011], ["Nd", 0.7921, 0.4485, 0.3298], ["Nd", 0.3957, 0.374, 0.5668], ["O", 0.6608, 0.6695, 0.8017], ["Nd", 0.1847, 0.4893, 0.6656], ["Nd", 0.7021, 0.2027, 0.8597], ["O", 0.747, 0.8195, 0.2767], ["O", 0.4199, 0.4491, 0.4109], ["Nd", 0.4748, 0.9578, 0.3472], ["Nd", 0.7471, 0.3775, 0.524], ["O", 0.5417, 0.2822, 0.6618], ["Sc", 0.2521, 0.2595, 0.2425], ["O", 0.4369, 0.3206, 0.7722], ["Sc", 0.226, 0.3417, 0.4345], ["O", 0.5068, 0.0621, 0.4334], ["O", 0.4826, 0.128, 0.8302], ["Nd", 0.0616, 0.3578, 0.3074], ["Sc", 0.3027, 0.9777, 0.4558], ["Nd", 0.8335, 0.7162, 0.7431], ["O", 0.2172, 0.5761, 0.3286], ["O", 0.7533, 0.2561, 0.7701], ["O", 0.8686, 0.1217, 0.8358], ["Nd", 0.0439, 0.3055, 0.5397], ["O", 0.0761, 0.3628, 0.7982], ["O", 0.3279, 0.4593, 0.254], ["Sc", 0.7993, 0.6043, 0.434], ["O", 0.2359, 0.1202, 0.6114], ["O", 0.419, 0.9113, 0.2589], ["N", 0.8386, 0.5287, 0.6013], ["O", 0.9551, 0.605, 0.76], ["O", 0.4997, 0.7451, 0.4441], ["Nd", 0.4865, 0.4881, 0.326], ["Sc", 0.7452, 0.0455, 0.5884], ["Nd", 0.2191, 0.837, 0.7115], ["Sc", 0.123, 0.9994, 0.7779], ["O", 0.2017, 0.7241, 0.8907], ["O", 0.7955, 0.2409, 0.5825], ["H", 0.1013, 0.6275, 0.199], ["H", 0.0677, 0.6015, 0.2593], ["H", 0.7425, 0.7365, 0.266], ["H", 0.8898, 0.3992, 0.2241], ["H", 0.961, 0.1931, 0.8405], ["H", 0.9075, 0.4779, 0.8928], ["H", 0.2493, 0.3063, 0.8818], ["H", 0.6554, 0.4414, 0.8886]]}, "definitions": "The barrier for holes is the channel's valence edge less the insulator's, and that for electrons is the insulator's conduction edge less the channel's. By our own rule, the glass's valence edge passes over one filled level for every 20 anions, which in oxides usually puts it 0.2 to 0.7 eV under the highest, and with nitrogen can put it further. Its conduction edge passes over up to as many empty levels that are spread over fewer than ten atoms.", "run_times": ["r²SCAN and HSE06 on the channel in our DFT code, 2 runs (3 to 12 atoms): 24 to 45 s each on 16 vCPUs (AMD EPYC, Intel Xeon).", "melt, quench and vibrations of the glass with PET-MAD, 6 runs (97 atoms): 1,267 to 1,972 s each on 4 vCPUs (AMD EPYC, Intel Xeon).", "r²SCAN relaxation of the glass in our DFT code, 6 runs (97 atoms): 132 to 431 s each on 16 vCPUs (AMD EPYC, Intel Xeon).", "levels of the glass in our DFT code, once with HSE06 and twice with dielectric-dependent PBE0, 6 runs (97 atoms): 214 to 606 s each on 16 vCPUs (AMD EPYC, Intel Xeon).", "melt and quench of the film with PET-MAD, 16 runs (133 atoms): 885 to 2,456 s each on 4 vCPUs (AMD EPYC, Intel Xeon).", "relaxation of the sheet on the film with PET-MAD and D3, 16 runs (169 atoms): 259 to 741 s each on 4 vCPUs (AMD EPYC, Intel Xeon).", "r²SCAN+rVV10 relaxation of the stack in our DFT code, 15 runs (169 atoms): 97 to 375 s each on 16 vCPUs (AMD EPYC, Intel Xeon).", "r²SCAN+rVV10 relaxation of the stack in our DFT code, with no result as it stopped with an error, 2 runs: 35 to 36 s each on 16 vCPUs (AMD EPYC)."]}